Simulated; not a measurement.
{"title": "H₂O breaking the Si–Si back bond of (*Si)₂(*SiH)Si(OH), with NH₃ as the proton's relay, on Si(100)-(2×1), with one H on each dimer atom", "sort": "cleavage of a back bond", "process": "chemical etching, by neutral molecules or atoms in a vacuum, with no ions, light or solvent", "equation": "(*Si)₂(*SiH)Si(OH) + H₂O(g) + NH₃(g) → (*Si)(*SiH)Si(OH)₂ + *SiH + NH₃(g)", "notation": "A star marks an atom that is bound to the rest of the solid, a dot a dangling bond, and (g) one molecule or atom in the gas.", "surface": "Si(100)-(2×1), with one H on each dimer atom. On the reacting Si atom, OH took the place of H.", "molecules": ["H₂O, water", "NH₃, ammonia"], "series": [{"series": "A molecule breaks one of a surface atom's bonds (the etchant: H₂O; the surface: Si(100)-(2×1), with one H on each dimer atom; the site: 1; the bond: to *Si (a back bond); the atom's end groups: (OH); the atom's bonds to the solid: 3)", "what_changes": "the proton's relay", "here": "NH₃"}, {"series": "A molecule breaks one of a surface atom's bonds (the etchant: H₂O; the proton's relay: NH₃; the surface: Si(100)-(2×1), with one H on each dimer atom; the site: 1; the atom's end groups: (OH); the atom's bonds to the solid: 3; the kind of bond: one to the solid)", "what_changes": "the bond", "here": "to *Si (a back bond)"}, {"series": "A molecule breaks one of a surface atom's bonds (the etchant: H₂O; the proton's relay: NH₃; the atom's end groups: (OH); the atom's bonds to the solid: 3; the kind of bond: one to the solid)", "what_changes": "the surface and its site, and where an atom has unlike bonds the one that breaks", "here": "Si(100)-(2×1), with one H on each dimer atom; site 1; (*Si)₂(*SiH)Si(OH); bond to *Si (a back bond)"}, {"series": "A molecule breaks one of a surface atom's bonds (the etchant: H₂O; the proton's relay: NH₃; the surface: Si(100)-(2×1), with one H on each dimer atom; the site: 1; the atom's end groups at first: (OH); the kind of bond: one to the solid; the earlier steps' gas: H₂O)", "what_changes": "the number of earlier steps on that atom, and where an atom has unlike bonds the one that breaks", "here": "0, (*Si)₂(*SiH)Si(OH), bond to *Si (a back bond)"}], "method": {"slab": "The slab was cut from the bulk crystal, with 7 atomic layers and an H-capped back. The lowest 2 layers and their H are held. For this record DFT relaxed all but the 32 held atoms of the slab's 81 (Si₅₆H₂₄O), in a periodic cell of 10.87 by 10.87 Å at 90° (1.18 nm²) that is 27.5 Å high. The cell's sides and the held atoms' places were set beforehand, with our DFT code, another plane-wave PAW code.", "dft": "Plane-wave PAW DFT in VASP 6.6.1, with a cutoff of 500 eV, a 2×2 mesh of k-points shifted from Γ by 0.5 and 0.5 of a step, Gaussian smearing of 0.01 eV and a dipole correction. Each gas is one molecule in a box, at the same cutoff. The PAW datasets are VASP's H_GW, N_GW_new, O_GW_new and Si, whose projectors are applied in real space on slabs. Structures were converged on r²SCAN+rVV10's own forces, to 0.03 eV/Å unless a doubt says otherwise, by our optimiser, in which a learned potential only chooses the next point. Each energy is then a single point from a fresh start, with its total moment held at a whole number. Where a closed shell on a slab had orbitals that polarise easily, or a narrow gap, a start with opposed moments was tried too, and a triplet if that won, if the gap was narrow or, in r²SCAN+rVV10, if one atom had filled and empty levels close together. A molecule with a small gap was tried at other total moments. Other methods began from r²SCAN+rVV10's moments, and on a slab kept an open shell's total. The lowest state is given, and that search can miss a lower one. The values in HSE06-D3(BJ), rev-vdW-DF2 and RPBE are such single points on r²SCAN+rVV10's structures, and not those methods' own minima or saddles. RPBE has no dispersion term, so can put a state that dispersion binds, as it does a large adsorbed molecule, far too high. Short launches in RPBE start each run, seed its spins, and print the charges of r²SCAN+rVV10's orbitals, which they then hold still. Their energies and forces, of which VASP can warn, aren't used. HSE06's exact exchange is on VASP's coarser grid (PRECFOCK = Fast), which by an estimate puts about 1% of such cases off by 0.02 to 0.05 eV, or over 10% of a small value.", "search": "Paths were searched with the potential PET-MAD (PET-MAD-S 1.6, learned from r²SCAN without spin), with D3(BJ) added. From 2 choices of reacting atoms it relaxed 186 poses with the bonds half made, tried to climb from 15 of them to saddles, and drove the bonds from 16 other starts, and found 15 paths, repeats included. 7 of the lowest paths were then tried in DFT. The record gives one that runs downhill from the gas if there is one, and otherwise the lowest, preferring those without side reactions. Each saddle has a negative curvature in DFT, and was followed down on both sides. A lower path, or another reaction altogether, may exist. Any barrier between the gas and the path's start wasn't searched for in DFT. Beside those counts, a second search from 29 new starts, with another learned potential, offered DFT two further paths. The lowest product was also sought by a second search, from new starts. Adsorbed forms were then sought again, by 234 relaxations on PET-MAD, this time also keeping those in which a proton passes to a base. DFT relaxed none of the new forms.", "clusters": "A value “on a cluster” is the slab's in HSE06-D3(BJ), plus the named method's less HSE06-D3(BJ)'s on H21NO2Si9, which is cut from each structure around the reacting atoms, with H on its 12 cut bonds. A gas is its own cluster. Those runs are PySCF's, all-electron and scalar-relativistic (X2C), with density fitting and no counterpoise correction. The functionals are in x2c-TZVPPall with added diffuse functions, and the VV10 and rVV10 terms are evaluated on densities that were converged without them. Whatever the cluster leaves out, such as most of a molecule's binding by dispersion, stays the hybrid's. As a test of the cut, the change from r²SCAN+rVV10 to HSE06-D3(BJ) in the reaction energy differs by 0.03 eV between cluster and slab, or 7% of that value. In six steps of deposition, ωB97M-V's values on a cluster lay a mean 0.07 eV (6%) from its values on the whole slab in our DFT code, mostly binding more, and 0.19 eV (25%) for one adsorption.", "zero_point_terms": "They are harmonic, from the vibrations of 18 atoms at and around the reacting bonds, with all the others held. DFT's are from central differences of 0.03 Å, which soften the turning of an X–H, so that a free H₂'s or HF's reads up to about 200i cm⁻¹. "}, "known_errors": ["Where 17 saddles from the same search were set against experiments, mostly for small molecules on silicon and metals, r²SCAN+rVV10's energy from the gas was off by 0.38 eV on average (70% of their mean size), and too low in 16. Against seven measured activation energies of eliminations from silanes, halodisilanes and germanes in the gas, r²SCAN+rVV10 with zero-point terms was off by 0.18 eV on average (8%), and missed our mark on the changes between like reactions (0.28 eV off, or about 100% of their mean size). On those molecules ωB97M-V (7%) and CCSD(T) (5%) met our marks. The highest step of one atom's removal didn't predict the measured activation energies of eight whole etches of Si and SiO₂, and missed our mark. Three of those, all by halogens or their atoms, had a stage for which no path to a stable product was found, and the other five were off by 0.8 eV on average (about 80%). These checks, and any counts of repeated searches, are from calculations in our DFT code, another code. The quickest 26 of 28 steps that were searched afresh in both codes had the same sort of outcome, though in one a search found only a part of the path. Their r²SCAN+rVV10 barriers and other energies differed by a mean 0.018 eV (under 2%), and by at most 0.05 eV but for two reaction energies (0.13 and 0.28 eV), whose searches probably found different products. The other 2 weren't compared.", "In a random 44 steps with a whole barrier, a harder search from another seed moved that by a mean 0.04 eV (3%), and lowered no highest saddle by over 0.05 eV, but in two it found only a barrier 0.3 or 0.5 eV (5 or 48%) higher. Of eight with a partial or stray path, it lowered one by 1.05 eV (75% of those barriers' mean). Of 11 with no barrier, it gave a saddle in one. ", "Energies are electronic ones, extrapolated to no smearing, with no zero-point, thermal or entropy terms and no spin–orbit coupling. They hold for this slab and coverage, and the slab's size wasn't varied for this case.", "A lower adsorbed form may still lie nearby. "], "doubts": ["This is the flat monohydride, whereas a wafer that was last cleaned in HF is rougher and richer in H.", "Some of these results are doubtful; see the notes after them."], "reacting_bonds": {"mechanism_searched": "The reacting Si atom gains OH, and the Si atom from which it parts gains H. The proton goes by way of NH₃, which takes it and gives up one of its own.", "site_and_mechanism": "by a relay", "bonds_to_form": ["Si49–O82", "N85–H83", "Si41–H86"], "bonds_to_break": ["O82–H83", "N85–H86", "Si49–Si41"]}, "outcome": "One saddle was found on the path.", "values": [{"quantity": "barrier, for a later part of the step", "definition": "The energy of the saddle less that of the adsorbed complex. The path itself starts 0.80 eV above the latter, and no barrier between those two was calculated.", "eV": {"r²SCAN+rVV10": 1.43, "HSE06-D3(BJ)": 1.58, "rev-vdW-DF2": 1.42, "RPBE": 1.7, "ωB97M-V on a cluster": 1.56}, "agreement": "The slab's 3 methods with dispersion span 0.16 eV, or 11% of r²SCAN+rVV10's value.", "zero_point_term_to_add_eV": {"r²SCAN+rVV10": -0.11}}, {"quantity": "saddle's energy from the gas, for a later part of the step", "definition": "The energy of the saddle less that of the reactants apart. It's negative where the saddle lies below the gas's level.", "eV": {"r²SCAN+rVV10": 0.33, "HSE06-D3(BJ)": 0.54, "rev-vdW-DF2": 0.38, "RPBE": 1.42, "ωB97M-V on a cluster": 0.61}, "agreement": "The slab's 3 methods with dispersion agree on the sign, and span 0.21 eV, or 64% of r²SCAN+rVV10's value. RPBE, without dispersion, has the same sign as r²SCAN+rVV10.", "zero_point_term_to_add_eV": {"r²SCAN+rVV10": 0.05}}, {"quantity": "reverse barrier, for a part of the step", "definition": "The energy of the saddle less that of the path's end.", "eV": {"r²SCAN+rVV10": 1.33, "HSE06-D3(BJ)": 1.34, "rev-vdW-DF2": 1.24, "RPBE": 1.35, "ωB97M-V on a cluster": 1.53}, "agreement": "The slab's 3 methods with dispersion span 0.10 eV, or 8% of r²SCAN+rVV10's value.", "zero_point_term_to_add_eV": {"r²SCAN+rVV10": -0.04}}, {"quantity": "adsorption energy", "definition": "The energy of the adsorbed complex less that of the reactants apart. It's negative where the gas binds, before it reacts. Only places near the reacting sites were searched.", "eV": {"r²SCAN+rVV10": -1.1, "HSE06-D3(BJ)": -1.03, "rev-vdW-DF2": -1.04, "RPBE": -0.28, "ωB97M-V on a cluster": -0.95}, "agreement": "The slab's 3 methods with dispersion agree on the sign, and span 0.07 eV, or 6% of r²SCAN+rVV10's value. RPBE, without dispersion, has the same sign as r²SCAN+rVV10.", "zero_point_term_to_add_eV": {"r²SCAN+rVV10": 0.16}}, {"quantity": "reaction energy", "definition": "The energy of the products apart less that of the reactants apart. It's negative where the step releases energy. The surface after was relaxed from this path's end, and may not be in its lowest form.", "eV": {"r²SCAN+rVV10": -0.43, "HSE06-D3(BJ)": -0.25, "rev-vdW-DF2": -0.32, "RPBE": 0.16, "ωB97M-V on a cluster": -0.41}, "agreement": "The slab's 3 methods with dispersion agree on the sign, and span 0.18 eV, or 42% of r²SCAN+rVV10's value. RPBE, without dispersion, has the opposite sign to r²SCAN+rVV10.", "zero_point_term_to_add_eV": {"r²SCAN+rVV10": 0.01}}, {"quantity": "reaction energy before anything leaves", "definition": "The energy of the path's end less that of the reactants apart.", "eV": {"r²SCAN+rVV10": -0.99, "HSE06-D3(BJ)": -0.8, "rev-vdW-DF2": -0.86, "RPBE": 0.06, "ωB97M-V on a cluster": -0.93}, "agreement": "The slab's 3 methods with dispersion agree on the sign, and span 0.19 eV, or 19% of r²SCAN+rVV10's value. RPBE, without dispersion, has the opposite sign to r²SCAN+rVV10.", "zero_point_term_to_add_eV": {"r²SCAN+rVV10": 0.09}}, {"quantity": "desorption energy of what leaves", "definition": "The energy of the products apart less that of the path's end. It includes the surface's relaxation afterwards, and no barrier to it was searched for.", "eV": {"r²SCAN+rVV10": 0.56, "HSE06-D3(BJ)": 0.55, "rev-vdW-DF2": 0.54, "RPBE": 0.1, "ωB97M-V on a cluster": 0.51}, "agreement": "The slab's 3 methods with dispersion agree on the sign, and span 0.02 eV, or 4% of r²SCAN+rVV10's value. RPBE, without dispersion, has the same sign as r²SCAN+rVV10.", "zero_point_term_to_add_eV": {"r²SCAN+rVV10": -0.08}}], "notes": ["A separate search over sites and conformers found no product of this equation alone that lies more than 0.05 eV below this path's.", "No rate is given, since the barrier or the vibrations that were calculated don't support one."], "states": {"about": "All of these are r²SCAN+rVV10's, unless a key names another method. An atom's number is its place in the cell, and a bonded neighbour is any atom within about 1.3 times the sum of the covalent radii, which at a saddle can be a mere contact. Energies count from the surface before the step, with any arriving gas far away. An imaginary wavenumber is from DFT's curvature along a direction that the optimiser's model gave, so its size is roughly a lower limit. Stiff vibrations are the harmonic ones above 1300 cm⁻¹, of the atoms around the reacting bonds alone. A slab's gap and edges are those of the whole thin slab at its k-points, surface states and underside included, so they aren't the material's own. Those points omit Γ, so they can overstate even the slab's gap, and serve only to compare states. Where a molecule has no bound empty level, its LUMO is a state of its box. The dipole is the whole cell's, and is positive where its positive end is on top. Bader's charges are left out where their basins were doubtful, and on a slab with covalent bonds between like atoms, where their signs can mislead. Hirshfeld's are on another scale, and are usually several times smaller. ", "in_order": [{"state": "the surface before the step", "is": "a minimum", "lengths_Å": {"Si49–Si41": 2.35}, "stiff_vibrations_per_cm": [2146, 2165, 3816], "bonded_neighbours_Å": {"Si41": "Si37 2.35, Si49 2.35, Si50 2.36, Si34 2.38", "Si49": "O80 1.66, Si41 2.35, Si48 2.36, Si52 2.42"}, "hirshfeld_charges_e": {"Si41": 0.0, "Si49": 0.17}, "gap_eV": {"r²SCAN+rVV10": 1.66, "HSE06-D3(BJ)": 2.09}, "band_edges_from_the_vacuum_eV": {"r²SCAN+rVV10": {"highest_filled": -5.13, "lowest_empty": -3.48}, "HSE06-D3(BJ)": {"highest_filled": -5.39, "lowest_empty": -3.3}}, "dipole_e_Å": 0.11}, {"state": "the first arriving gas", "is": "a molecule of H₂O", "lengths_Å": {"O82–H83": 0.96}, "stiff_vibrations_per_cm": [1629, 3778, 3882], "bonded_neighbours_Å": {"O82": "H83 0.96, H84 0.96", "H83": "O82 0.96"}, "hirshfeld_charges_e": {"O82": -0.31, "H83": 0.15}, "homo_lumo_gap_eV": {"r²SCAN+rVV10": 7.19, "HSE06-D3(BJ)": 7.95}}, {"state": "the second arriving gas", "is": "a molecule of NH₃", "lengths_Å": {"N85–H86": 1.01}, "stiff_vibrations_per_cm": [1663, 1665, 3449, 3570, 3574], "bonded_neighbours_Å": {"N85": "H87 1.01, H86 1.01, H88 1.01", "H86": "N85 1.01"}, "hirshfeld_charges_e": {"N85": -0.3, "H86": 0.1}, "homo_lumo_gap_eV": {"r²SCAN+rVV10": 6.21, "HSE06-D3(BJ)": 6.75}}, {"state": "the adsorbed complex", "is": "a minimum off the path, the lowest that was found with the gas whole, which may lie at another site", "energy_eV": -1.1, "lengths_Å": {"N85–H83": 3.09, "O82–H83": 0.98, "N85–H86": 1.02, "N85–H81": 1.64, "H83–O80": 1.84}, "bonded_neighbours_Å": {"O80": "H81 1.02, Si49 1.65", "H81": "O80 1.02", "O82": "H84 0.96, H83 0.98", "H83": "O82 0.98", "N85": "H88 1.01, H86 1.02, H87 1.02", "H86": "N85 1.02"}, "hirshfeld_charges_e": {"O80": -0.3, "H81": 0.09, "O82": -0.28, "H83": 0.1, "N85": -0.19, "H86": 0.1}, "gap_eV": {"r²SCAN+rVV10": 1.65, "HSE06-D3(BJ)": 2.09}, "dipole_e_Å": 0.3}, {"state": "the path's start", "is": "a minimum", "energy_eV": -0.3, "lengths_Å": {"Si49–O82": 1.85, "N85–H83": 1.12, "Si41–H86": 3.15, "O82–H83": 1.49, "N85–H86": 1.02, "Si49–Si41": 2.41}}, {"state": "the saddle", "is": "a saddle", "energy_eV": 0.33, "lengths_Å": {"Si49–O82": 1.67, "N85–H83": 1.02, "Si41–H86": 1.75, "O82–H83": 2.0, "N85–H86": 1.41, "Si49–Si41": 3.43}, "angles_deg": {"H83–O82–Si49": 119, "Si41–Si49–O82": 75, "O82–H83–N85": 126, "H86–N85–H83": 102, "N85–H86–Si41": 156, "Si49–Si41–H86": 58}, "imaginary_wavenumber_per_cm": 1071, "bonded_neighbours_Å": {"Si41": "H86 1.75, Si34 2.35, Si50 2.35, Si37 2.36", "Si49": "O80 1.66, O82 1.67, Si52 2.36, Si48 2.47", "O82": "H84 0.97, Si49 1.67", "H83": "N85 1.02", "N85": "H88 1.02, H83 1.02, H87 1.02", "H86": "Si41 1.75"}, "hirshfeld_charges_e": {"Si41": -0.06, "Si49": 0.29, "O82": -0.28, "H83": 0.12, "N85": -0.14, "H86": 0.01}, "gap_eV": {"r²SCAN+rVV10": 1.5, "HSE06-D3(BJ)": 1.93}, "dipole_e_Å": 0.42}, {"state": "the path's end", "is": "a minimum", "energy_eV": -0.99, "lengths_Å": {"Si49–O82": 1.61, "N85–H83": 1.02, "Si41–H86": 1.49, "O82–H83": 3.03, "N85–H86": 3.17, "Si49–Si41": 3.63}, "bonded_neighbours_Å": {"Si41": "H86 1.49, Si37 2.34, Si50 2.35, Si34 2.35", "Si49": "O82 1.61, O80 1.67, Si52 2.40, Si48 2.45", "O82": "H84 1.01, Si49 1.61", "H83": "N85 1.02", "N85": "H83 1.02, H88 1.02, H87 1.02", "H86": "Si41 1.49"}, "hirshfeld_charges_e": {"Si41": 0.05, "Si49": 0.3, "O82": -0.32, "H83": 0.13, "N85": -0.2, "H86": -0.08}, "gap_eV": {"r²SCAN+rVV10": 1.75, "HSE06-D3(BJ)": 2.19}, "dipole_e_Å": 0.26}, {"state": "the surface after the step", "is": "a minimum", "lengths_Å": {"Si49–O82": 1.65, "Si41–H86": 1.49, "Si49–Si41": 3.63}, "stiff_vibrations_per_cm": [2143, 2148, 2152, 3802, 3819], "bonded_neighbours_Å": {"Si41": "H86 1.49, Si37 2.33, Si34 2.34, Si50 2.35", "Si49": "O82 1.65, O80 1.66, Si52 2.40, Si48 2.44", "O82": "H84 0.96, Si49 1.65", "H86": "Si41 1.49"}, "hirshfeld_charges_e": {"Si41": 0.04, "Si49": 0.31, "O82": -0.29, "H86": -0.09}, "gap_eV": {"r²SCAN+rVV10": 1.76, "HSE06-D3(BJ)": 2.2}, "band_edges_from_the_vacuum_eV": {"r²SCAN+rVV10": {"highest_filled": -5.22, "lowest_empty": -3.46}, "HSE06-D3(BJ)": {"highest_filled": -5.5, "lowest_empty": -3.31}}, "dipole_e_Å": 0.06}, {"state": "the leaving gas", "is": "a molecule of NH₃", "lengths_Å": {"N85–H83": 1.01}, "stiff_vibrations_per_cm": [1661, 1662, 3443, 3564, 3565], "bonded_neighbours_Å": {"H83": "N85 1.01", "N85": "H88 1.01, H87 1.01, H83 1.01"}, "hirshfeld_charges_e": {"H83": 0.1, "N85": -0.3}, "homo_lumo_gap_eV": {"r²SCAN+rVV10": 6.21, "HSE06-D3(BJ)": 6.76}}]}, "structures": {"about": "Positions in Å of the reacting groups and the atoms that hold them, with the vacuum along +z. The minima and saddles are r²SCAN+rVV10's. The slab is periodic in its plane, so two bonded atoms may be printed a cell apart.", "the path's start": "Si34 2.72 8.14 12.47; Si37 5.40 5.43 12.26; Si41 4.11 6.70 13.77; Si48 1.55 4.06 13.74; Si49 3.23 5.03 15.28; Si50 5.97 7.69 14.85; Si52 4.88 3.21 14.99; O80 1.86 5.27 16.27; O82 4.16 5.68 16.74; H83 3.57 7.05 16.86; H84 5.12 5.64 16.66; N85 2.91 7.94 16.83; H86 3.23 8.60 16.12; H87 1.97 7.61 16.57; H88 2.86 8.43 17.72", "the saddle": "Si34 2.75 8.20 12.41; Si37 5.34 5.42 12.30; Si41 4.06 6.77 13.74; Si48 1.54 3.99 13.94; Si49 3.26 4.08 15.71; Si50 5.94 7.68 14.84; Si52 5.16 2.90 14.96; O80 2.50 3.09 16.81; O82 3.79 5.26 16.77; H83 2.71 6.93 16.98; H84 4.52 5.79 16.42; N85 2.40 7.53 16.23; H86 2.98 6.91 15.10; H87 1.39 7.59 16.20; H88 2.78 8.47 16.33", "the path's end": "Si34 2.72 8.21 12.40; Si37 5.42 5.42 12.22; Si41 4.19 6.84 13.61; Si48 1.46 3.96 13.90; Si49 3.06 4.14 15.76; Si50 5.96 7.65 14.92; Si52 5.07 3.06 15.02; O80 2.64 2.86 16.74; O82 3.05 5.38 16.79; H83 3.33 8.29 17.59; H84 2.96 6.37 16.63; N85 2.78 8.02 16.78; H86 3.28 5.97 14.41; H87 1.81 8.26 16.98; H88 3.08 8.62 16.02"}, "notes_on_the_results": {"doubts": ["The path's start lies 0.80 eV above the adsorbed complex. No path up to it was converged, so a higher saddle may lie there.", "At the path's start O82–H83 parted already. No saddle was located for that, and one may lie higher."]}, "run_times": ["relaxations with the learned potential PET-MAD and D3(BJ) (81 atoms): 51 s on 8 vCPUs (AMD EPYC).", "search for the step's paths with the learned potential PET-MAD and D3(BJ) (88 atoms): 2,788 s on 16 vCPUs (AMD EPYC).", "starts for a second search with the learned potential PET-MAD and D3(BJ) (88 atoms): 334 s on 8 vCPUs (AMD EPYC).", "searches for saddles and their ends with a learned potential, and not DFT (88 atoms): 84 s on one shared H100.", "single points on a second search's paths with the learned potential PET-MAD and D3(BJ) (88 atoms): 125 s on 4 vCPUs (AMD EPYC).", "search for the lowest product with the learned potential PET-MAD and D3(BJ), 2 runs (84 to 88 atoms): 357 to 487 s each on 16 vCPUs (AMD EPYC).", "first guesses at the step's saddles with the learned potential PET-MAD and D3(BJ) (84 atoms): 321 s on 16 vCPUs (AMD EPYC).", "relaxations with a learned potential, and not DFT (84 atoms): 35 s on one shared H100.", "checks of the proposed structures with the learned potential PET-MAD and D3(BJ) (84 atoms): 22 s on 8 vCPUs (AMD EPYC).", "search for adsorbed complexes with the learned potential PET-MAD and D3(BJ), 2 runs (88 atoms): 879 to 940 s each on 16 vCPUs (AMD EPYC).", "single points of a molecule or a capped cluster in HSE06-D3(BJ), ωB97M-V, r²SCAN+rVV10, in a triple-zeta basis, in PySCF, 5 runs (26 to 33 atoms): 202 to 456 s each on 16 vCPUs (AMD EPYC, Intel Xeon).", "single points of a molecule or a capped cluster in HSE06-D3(BJ), ωB97M-V, r²SCAN+rVV10, in a triple-zeta basis, in PySCF, 3 runs (3 to 4 atoms): 8 to 16 s each on 8 vCPUs (AMD EPYC)."]}